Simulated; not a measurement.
{"title": "On fluorinated rutile SnO₂(110), with 9.3 F per nm², AlCl₂(CH₃) hands one Cl to one Sn atom, and leaves with one of the surface's halogen atoms", "sort": "barrier of a ligand exchange", "process": "A model of a step in thermal atomic layer etching. Materials and reagents are varied systematically, so this pair needn't be a known or workable etch.", "equation": "F* + AlCl₂(CH₃) → Cl* + AlFCl(CH₃)", "notation": "A star marks what is bound to the surface. Each gas is the one written molecule, though some would condense or form dimers, as those of Al and Ga do strongly.", "surface": "fluorinated rutile SnO₂(110), with 9.3 F per nm². The reacting atom is one of the top Sn atoms, chosen for its bonds to F. It starts with 5 O and 1 F as neighbours, of which 1 F is terminal. Only paths that hand the ligand to that atom were searched.", "series": [{"series": "On fluorides and fluorinated surfaces, AlCl₂(CH₃) hands one Cl to a metal atom, and leaves with one of the surface's halogen atoms", "what_changes": "the surface", "here": "fluorinated rutile SnO₂(110), with 9.3 F per nm²"}, {"series": "On fluorinated rutile SnO₂(110), with 9.3 F per nm², a reagent hands one Cl to one Sn atom, and leaves with one of the surface's halogen atoms", "what_changes": "the reagent", "here": "AlCl₂(CH₃)"}, {"series": "On fluorinated rutile SnO₂(110), with 9.3 F per nm², a compound of Al hands one Cl to one Sn atom, and leaves with one of the surface's halogen atoms", "what_changes": "the ligands that stay", "here": "AlCl₂(CH₃)"}], "method": {"slab": "The slab was cut from the bulk crystal, with 4 trilayers, of which the lowest 2 are held. Some of the top layer's O were each exchanged for two F, at places that were sought with the learned potential PET-MAD and ranked in r²SCAN+rVV10. Its back has the same ending, which is held too. For this record DFT relaxed all but the 78 held atoms of the slab's 156 (Sn₄₈O₈₄F₂₄), in a periodic cell of 11.71 by 11.71 Å at 70° (1.29 nm²) that is 32.5 Å high.", "dft": "Plane-wave PAW DFT, with a cutoff of 570 eV (around which the plane waves fade out), the Γ point alone, Gaussian smearing of 0.02 eV and a dipole correction. Each gas is one molecule in a box, at the same cutoff. Structures were converged on r²SCAN+rVV10's own forces, to 0.03 eV/Å unless a doubt says otherwise, by our optimiser, in which a learned potential only chooses the next point. Each energy is then a single point with a search for lower electronic states, magnetic ones included. The values in HSE06-D3(BJ), rev-vdW-DF2 and RPBE are such single points on r²SCAN+rVV10's structures, and not those methods' own minima or saddles. RPBE has no dispersion term, so can put a state that dispersion binds, as it does a large adsorbed molecule, far too high.", "search": "Paths were searched with the potential PET-MAD (PET-MAD-S 1.6, learned from r²SCAN without spin), with D3(BJ) added. From 30 choices of reacting atoms it relaxed 308 poses with the bonds half made, tried to climb from 58 of them to saddles, and drove the bonds from 20 other starts, and found 28 paths, repeats included. The choices were of these sorts: Al goes to a terminal F of the same Sn atom; Al goes to a terminal F that isn't bonded to that Sn atom; Al goes to a bridging F that isn't bonded to that Sn atom. 7 of the lowest paths were then tried in DFT. The record gives one that runs downhill from the gas if there is one, and otherwise the lowest, preferring those without side reactions. Each saddle has a negative curvature in DFT, and was followed down on both sides. A lower path, or another reaction altogether, may exist. Any barrier between the gas and the path's start wasn't searched for in DFT. Where a path's products lie above its saddle, it was ranked mostly by their energy in the potential. The potential also searched for deeper bound states, from about 30 starts in which the ligand had already passed. In r²SCAN+rVV10, none had a rise to the products over 0.1 eV above the path's largest.", "zero_point_terms": "They are harmonic, from the vibrations of 19 atoms at and around the reacting bonds, with all the others held.", "warnings": "The optimiser's points go through the program's interface for dynamics, which can warn of a trajectory's energy whenever the search jumps to an unrelated structure. A real change of electronic state at a given structure shows against its single point, and is then listed as a doubt."}, "known_errors": ["This sort missed our check against the temperatures at which chlorosilanes begin to exchange Cl for F on fluoride powders, which tests only an order. Over 14 cases, the path's highest point over the free reagent in r²SCAN+rVV10 put 16 of 22 like pairs (73%) in the measured order, where the mark was 75% and chance gives 50%. No other reagent or sort of surface was tested. Si(CH₃)₄, which doesn't react, lay above SiCl₄ on 5 of the 5 fluorides that have both values, where the mark was 5 of 6. No single step's measured barrier was found.", "A search with twice the effort and another seed led DFT to a highest saddle or a product over 0.1 eV lower in 8 of 28 repeated cases (by up to 1.19 eV), and to another sort of outcome in 3. On bare oxides alone, it found a lower one in 4 of 7. A finer k-mesh changed 14 cases' energies by 0.003 eV on average (0.4% of their mean size), and by at most 0.01.", "Molecules and crystals passed our check of the changes between like cases, against measured or tabulated enthalpies, which include the vibrations that these energies lack. r²SCAN+rVV10's mean errors, with their shares of the enthalpies' mean size, were 0.17 eV (5%) for 19 sublimations of halides, 0.10 eV (9%) for 13 gaseous dimers and adducts, 0.31 eV (33%) for 9 gas reactions that each exchange two to four F for Cl (half of it from InF₃ alone) and 0.33 eV (35%) for 4 reactions that form gaseous acetylacetonates. In the first two groups its values mostly lie above the enthalpies. On r²SCAN+rVV10's structures the four shares were 4, 8, 50 and 52% in HSE06-D3(BJ); 11, 10, 39 and 46% in rev-vdW-DF2; 43, 42, 41 and 53% in RPBE; 4, 5, 35 and 24% in ωB97M-V.", "Energies are electronic ones, extrapolated to no smearing, with no zero-point, thermal or entropy terms and no spin–orbit coupling. They hold for this slab and coverage, and the slab's size wasn't varied for this case."], "doubts": ["Binding on this face changes with the number of layers. On the bare slab, split water is bound about 0.1 eV (6%) more weakly than with five or six.", "Some of these results are doubtful; see the notes after them."], "reacting_bonds": {"site_and_mechanism": "Al goes to a terminal F that isn't bonded to that Sn atom", "bonds_to_form": ["Cl158–Sn139", "Al157–F152"], "bonds_to_break": ["Al157–Cl158"], "bonds_free_to_break_or_stay": ["F152–Sn140"]}, "outcome": "One saddle was found on the path. The step's largest rise is from the path's end to the products apart.", "values": [{"quantity": "barrier", "definition": "The energy of the saddle less that of the path's start.", "eV": {"r²SCAN+rVV10": 0.21, "HSE06-D3(BJ)": 0.3, "rev-vdW-DF2": 0.12, "RPBE": 0.18}, "agreement": "The slab's 3 methods with dispersion span 0.18 eV, or 86% of r²SCAN+rVV10's value.", "zero_point_term_to_add_eV": {"r²SCAN+rVV10": -0.01}}, {"quantity": "saddle's energy from the gas", "definition": "The energy of the saddle less that of the reactants apart. It's negative where the saddle lies below the gas's level.", "eV": {"r²SCAN+rVV10": -1.18, "HSE06-D3(BJ)": -1.07, "rev-vdW-DF2": -1.04, "RPBE": 0.05}, "agreement": "The slab's 3 methods with dispersion agree on the sign, and span 0.14 eV, or 12% of r²SCAN+rVV10's value. RPBE, without dispersion, has the opposite sign to r²SCAN+rVV10.", "zero_point_term_to_add_eV": {"r²SCAN+rVV10": 0.03}}, {"quantity": "reverse barrier", "definition": "The energy of the saddle less that of the path's end.", "eV": {"r²SCAN+rVV10": 0.59, "HSE06-D3(BJ)": 0.63, "rev-vdW-DF2": 0.5, "RPBE": 0.37}, "agreement": "The slab's 3 methods with dispersion span 0.13 eV, or 22% of r²SCAN+rVV10's value.", "zero_point_term_to_add_eV": {"r²SCAN+rVV10": -0.02}}, {"quantity": "largest rise", "definition": "Each method's own largest rise from one state to a later one, between the reactants and the products, among the states that it calculated. In r²SCAN+rVV10 it's from the path's end to the products apart.", "eV": {"r²SCAN+rVV10": 3.07, "HSE06-D3(BJ)": 2.95, "rev-vdW-DF2": 2.67, "RPBE": 1.72}, "agreement": "The slab's 3 methods with dispersion span 0.40 eV, or 13% of r²SCAN+rVV10's value.", "zero_point_term_to_add_eV": {"r²SCAN+rVV10": -0.04}}, {"quantity": "adsorption energy", "definition": "The energy of the path's start less that of the reactants apart. It's negative where the gas binds. That state is a chemically bound adduct, with Al157–F151 formed. Only places near the reacting sites were searched.", "eV": {"r²SCAN+rVV10": -1.39, "HSE06-D3(BJ)": -1.37, "rev-vdW-DF2": -1.16, "RPBE": -0.13}, "agreement": "The slab's 3 methods with dispersion agree on the sign, and span 0.23 eV, or 17% of r²SCAN+rVV10's value. RPBE, without dispersion, has the same sign as r²SCAN+rVV10.", "zero_point_term_to_add_eV": {"r²SCAN+rVV10": 0.04}}, {"quantity": "reaction energy", "definition": "The energy of the products apart less that of the reactants apart. It's negative where the step releases energy. The surface after was relaxed from this path's end, and may not be in its lowest form.", "eV": {"r²SCAN+rVV10": 1.29, "HSE06-D3(BJ)": 1.25, "rev-vdW-DF2": 1.13, "RPBE": 1.4}, "agreement": "The slab's 3 methods with dispersion agree on the sign, and span 0.16 eV, or 12% of r²SCAN+rVV10's value. RPBE, without dispersion, has the same sign as r²SCAN+rVV10.", "zero_point_term_to_add_eV": {"r²SCAN+rVV10": 0.01}}, {"quantity": "reaction energy before anything leaves", "definition": "The energy of the path's end less that of the reactants apart.", "eV": {"r²SCAN+rVV10": -1.77, "HSE06-D3(BJ)": -1.71, "rev-vdW-DF2": -1.54, "RPBE": -0.32}, "agreement": "The slab's 3 methods with dispersion agree on the sign, and span 0.23 eV, or 13% of r²SCAN+rVV10's value. RPBE, without dispersion, has the same sign as r²SCAN+rVV10.", "zero_point_term_to_add_eV": {"r²SCAN+rVV10": 0.05}}, {"quantity": "desorption energy of what leaves", "definition": "The energy of the products apart less that of the path's end. It includes the surface's relaxation afterwards, and no barrier to it was searched for.", "eV": {"r²SCAN+rVV10": 3.07, "HSE06-D3(BJ)": 2.95, "rev-vdW-DF2": 2.67, "RPBE": 1.72}, "agreement": "The slab's 3 methods with dispersion agree on the sign, and span 0.40 eV, or 13% of r²SCAN+rVV10's value. RPBE, without dispersion, has the same sign as r²SCAN+rVV10.", "zero_point_term_to_add_eV": {"r²SCAN+rVV10": -0.04}}, {"quantity": "reaction energy once the surface has settled", "definition": "The same equation's energy, with the surface after in the lowest form that a separate search found for the ligand on that atom. It was relaxed by DFT, at a cutoff of 570 eV throughout, and no path to it was calculated. This record's doubts don't cover that form.", "eV": {"r²SCAN+rVV10": -0.46, "rev-vdW-DF2": -0.51, "RPBE": -0.31, "HSE06-D3(BJ)": -0.55, "ωB97M-V": -0.53}, "agreement": "The slab's 4 methods with dispersion agree on the sign, and span 0.09 eV, or 20% of r²SCAN+rVV10's value. RPBE, without dispersion, has the same sign as r²SCAN+rVV10."}], "rate_constants": {"about": "log₁₀ of rates in s⁻¹ over one saddle at one site, by harmonic transition-state theory. Each takes its method's energies, and r²SCAN+rVV10's quantum vibrations of the atoms that the zero-point terms cover, with those under 50 cm⁻¹ raised to that. The spread is that of the methods with dispersion. It isn't the whole error, since tunnelling, other paths, anharmonic motion and the other atoms' entropy are left out. None is given where a barrier is too low for the theory, or from a molecule that the method binds by under 3kT. They haven't been checked against measurements, and aren't rates of growth or etching.", "tables": [{"of": "From the path's start over the saddle. The molecule can desorb instead, so this doesn't rank gases by how readily they react. The products lie above this saddle, so the whole step can be far slower.", "rates": [{"celsius": 150, "log10_per_second": {"r²SCAN+rVV10": 9.7, "HSE06-D3(BJ)": 8.7, "rev-vdW-DF2": 10.8, "RPBE": null}, "spread_in_decades": 2.1}, {"celsius": 250, "log10_per_second": {"r²SCAN+rVV10": 10.2, "HSE06-D3(BJ)": 9.4, "rev-vdW-DF2": 11.1, "RPBE": null}, "spread_in_decades": 1.7}, {"celsius": 350, "log10_per_second": {"r²SCAN+rVV10": 10.5, "HSE06-D3(BJ)": 9.8, "rev-vdW-DF2": 11.2, "RPBE": null}, "spread_in_decades": 1.4}]}, {"of": "Backwards from the path's end over the saddle. The molecule can desorb instead, so this doesn't rank gases by how readily they react.", "rates": [{"celsius": 150, "log10_per_second": {"r²SCAN+rVV10": 5.8, "HSE06-D3(BJ)": 5.3, "rev-vdW-DF2": 7.0, "RPBE": 8.5}, "spread_in_decades": 1.7}, {"celsius": 250, "log10_per_second": {"r²SCAN+rVV10": 7.1, "HSE06-D3(BJ)": 6.8, "rev-vdW-DF2": 8.1, "RPBE": 9.3}, "spread_in_decades": 1.3}, {"celsius": 350, "log10_per_second": {"r²SCAN+rVV10": 8.1, "HSE06-D3(BJ)": 7.7, "rev-vdW-DF2": 8.8, "RPBE": 9.9}, "spread_in_decades": 1.1}]}]}, "states": {"about": "All of these are r²SCAN+rVV10's, unless a key names another method. An atom's number is its place in the cell, and a bonded neighbour is any atom within about 1.3 times the sum of the covalent radii, which at a saddle can be a mere contact. Energies count from the surface before the step, with any arriving gas far away. An imaginary wavenumber is from DFT's curvature along a direction that the optimiser's model gave, so its size is a lower limit. Stiff vibrations are the harmonic ones above 1300 cm⁻¹, of the atoms around the reacting bonds alone. A slab's gap and edges are those of the whole thin slab at its k-points, surface states and underside included, so they aren't the material's own. Where a molecule has no bound empty level, its LUMO is a state of its box. The dipole is the whole cell's, and is positive where its positive end is on top.", "in_order": [{"state": "the surface before the step", "is": "a minimum", "lengths_Å": {"F152–Sn140": 1.9}, "bonded_neighbours_Å": {"Sn139": "F151 1.90, O109 2.09, O123 2.09, O131 2.09, O127 2.09, O121 2.09", "Sn140": "F152 1.90, O110 2.09, O123 2.09, O127 2.09, O126 2.09, O129 2.09", "F152": "Sn140 1.90"}, "bader_charges_e": {"Sn139": 2.65, "Sn140": 2.65, "F152": -0.7}, "gap_eV": {"r²SCAN+rVV10": 2.17, "HSE06-D3(BJ)": 3.29}, "band_edges_from_the_vacuum_eV": {"r²SCAN+rVV10": {"highest_filled": -9.93, "lowest_empty": -7.76}, "HSE06-D3(BJ)": {"highest_filled": -10.93, "lowest_empty": -7.64}}, "dipole_e_Å": -0.01}, {"state": "the arriving gas", "is": "a molecule of AlCH₃Cl₂", "lengths_Å": {"Al157–Cl158": 2.09}, "stiff_vibrations_per_cm": [1441, 1443, 3030, 3098, 3125], "bonded_neighbours_Å": {"Al157": "C160 1.92, Cl159 2.09, Cl158 2.09", "Cl158": "Al157 2.09"}, "bader_charges_e": {"Al157": 2.39, "Cl158": -0.83}, "homo_lumo_gap_eV": {"r²SCAN+rVV10": 6.51, "HSE06-D3(BJ)": 7.2}}, {"state": "the path's start", "is": "a minimum", "energy_eV": -1.39, "lengths_Å": {"Cl158–Sn139": 2.43, "Al157–F152": 3.26, "Al157–Cl158": 2.39, "F152–Sn140": 1.91}, "stiff_vibrations_per_cm": [1435, 1441, 3031, 3110, 3122], "bonded_neighbours_Å": {"Sn139": "O127 2.06, O109 2.07, O121 2.07, O131 2.08, O123 2.08, Cl158 2.43", "Sn140": "F152 1.91, O110 2.07, O126 2.07, O129 2.08, O127 2.09, O123 2.10", "F152": "Sn140 1.91", "Al157": "F151 1.73, C160 1.93, Cl159 2.10, Cl158 2.39", "Cl158": "Al157 2.39, Sn139 2.43"}, "bader_charges_e": {"Sn139": 2.54, "Sn140": 2.65, "F152": -0.72, "Al157": 2.46, "Cl158": -0.65, "sum over the atoms from the gas": 0.31}, "gap_eV": {"r²SCAN+rVV10": 0.53, "HSE06-D3(BJ)": 1.14}, "dipole_e_Å": 0.26, "other_bonds_since_the_reactants": "Sn134–F151 and F151–Al157 formed, and Sn139–F151 parted"}, {"state": "the saddle", "is": "a saddle", "energy_eV": -1.18, "lengths_Å": {"Cl158–Sn139": 2.41, "Al157–F152": 2.22, "Al157–Cl158": 2.5, "F152–Sn140": 1.97}, "angles_deg": {"Al157–Cl158–Sn139": 113, "Cl158–Al157–F152": 78, "Sn140–F152–Al157": 141}, "imaginary_wavenumber_per_cm": 58, "stiff_vibrations_per_cm": [1427, 1431, 3026, 3117, 3141], "bonded_neighbours_Å": {"Sn139": "O109 2.07, O121 2.07, O127 2.07, O131 2.08, O123 2.09, Cl158 2.41", "Sn140": "F152 1.97, O110 2.05, O126 2.06, O129 2.07, O127 2.08, O123 2.09", "F152": "Sn140 1.97, Al157 2.22", "Al157": "F151 1.73, F152 2.22, C160 1.96, Cl159 2.14, Cl158 2.50", "Cl158": "Sn139 2.41, Al157 2.50"}, "bader_charges_e": {"Sn139": 2.52, "Sn140": 2.65, "F152": -0.79, "Al157": 2.47, "Cl158": -0.61}, "gap_eV": {"r²SCAN+rVV10": 0.24, "HSE06-D3(BJ)": 0.41}, "dipole_e_Å": 0.19, "other_bonds_since_the_reactants": "Sn134–F151 and F151–Al157 formed, and Sn139–F151 parted"}, {"state": "the path's end", "is": "a minimum", "energy_eV": -1.77, "lengths_Å": {"Cl158–Sn139": 2.31, "Al157–F152": 1.84, "Al157–Cl158": 3.46, "F152–Sn140": 2.05}, "stiff_vibrations_per_cm": [1434, 1448, 3029, 3107, 3131], "bonded_neighbours_Å": {"Sn139": "O121 2.09, O109 2.09, O131 2.10, O127 2.10, O123 2.13, Cl158 2.31", "Sn140": "F152 2.05, O110 2.05, O126 2.05, O127 2.06, O123 2.06, O129 2.07", "F152": "Al157 1.84, Sn140 2.05", "Al157": "F151 1.75, F152 1.84, C160 1.94, Cl159 2.11", "Cl158": "Sn139 2.31"}, "bader_charges_e": {"Sn139": 2.49, "Sn140": 2.65, "F152": -0.83, "Al157": 2.5, "Cl158": -0.51}, "gap_eV": {"r²SCAN+rVV10": 0.28, "HSE06-D3(BJ)": 0.7}, "dipole_e_Å": 0.09, "other_bonds_since_the_reactants": "Sn134–F151 and F151–Al157 formed, and Sn139–F151 parted"}, {"state": "the surface after the step", "is": "a minimum", "lengths_Å": {"Cl158–Sn139": 2.31}, "bonded_neighbours_Å": {"Sn139": "O127 2.08, O121 2.09, O131 2.10, O109 2.11, O123 2.15, Cl158 2.31", "Sn140": "O110 1.98, O127 2.00, O126 2.03, O129 2.05, O123 2.05", "Cl158": "Sn139 2.31"}, "bader_charges_e": {"Sn139": 2.5, "Sn140": 2.56, "Cl158": -0.51}, "gap_eV": {"r²SCAN+rVV10": 1.44, "HSE06-D3(BJ)": 2.31}, "band_edges_from_the_vacuum_eV": {"r²SCAN+rVV10": {"highest_filled": -9.04, "lowest_empty": -7.6}, "HSE06-D3(BJ)": {"highest_filled": -9.76, "lowest_empty": -7.46}}, "dipole_e_Å": 0.13, "other_bonds_since_the_reactants": "Sn134–F151 formed, and Sn139–F151 parted"}, {"state": "the leaving gas", "is": "a molecule of AlCH₃ClF", "lengths_Å": {"Al157–F152": 1.64}, "stiff_vibrations_per_cm": [1443, 1445, 3030, 3100, 3125], "bonded_neighbours_Å": {"F152": "Al157 1.64", "Al157": "F152 1.64, C160 1.92, Cl159 2.09"}, "bader_charges_e": {"F152": -0.89, "Al157": 2.44}, "homo_lumo_gap_eV": {"r²SCAN+rVV10": 6.88, "HSE06-D3(BJ)": 7.4}}]}, "structures": {"about": "Positions in Å of the reacting groups and the atoms that hold them, with the vacuum along +z. The minima and saddles are r²SCAN+rVV10's. The slab is periodic in its plane, so two bonded atoms may be printed a cell apart.", "the path's start": "O109 7.17 0.91 16.05; O110 4.55 -0.92 16.05; O121 9.23 0.74 18.06; O123 6.63 -1.10 18.04; O126 4.00 -2.92 18.04; O127 5.11 1.09 18.01; O129 2.46 -0.72 18.02; O131 7.69 2.93 18.05; Sn139 7.17 0.91 18.12; Sn140 4.53 -0.92 18.12; F151 4.39 2.07 20.34; F152 4.57 -0.87 20.03; Al157 5.42 1.79 21.71; Cl158 7.26 0.80 20.54; Cl159 6.28 3.62 22.29; C160 4.78 0.47 22.96; H161 5.57 -0.23 23.24; H162 4.43 0.96 23.87; H163 3.96 -0.10 22.52", "the saddle": "O109 7.18 0.90 16.05; O110 4.55 -0.93 16.04; O121 9.23 0.74 18.05; O123 6.61 -1.11 18.04; O126 4.01 -2.90 18.11; O127 5.11 1.09 17.97; O129 2.47 -0.71 18.04; O131 7.68 2.93 18.04; Sn139 7.17 0.91 18.12; Sn140 4.54 -0.90 18.09; F151 4.35 2.01 20.31; F152 4.64 -0.65 20.04; Al157 4.92 0.94 21.55; Cl158 7.19 0.80 20.53; Cl159 5.83 2.24 22.99; C160 3.73 -0.26 22.54; H161 4.29 -1.16 22.83; H162 3.40 0.25 23.45; H163 2.88 -0.57 21.94", "the path's end": "O109 7.17 0.90 16.07; O110 4.55 -0.93 16.03; O121 9.26 0.75 17.98; O123 6.59 -1.12 18.08; O126 4.01 -2.89 18.12; O127 5.09 1.07 18.00; O129 2.48 -0.71 18.05; O131 7.70 2.95 18.01; Sn139 7.18 0.92 18.16; Sn140 4.53 -0.91 18.08; F151 4.35 1.94 20.38; F152 4.44 -0.70 20.11; Al157 3.97 0.56 21.38; Cl158 7.30 0.86 20.47; Cl159 5.31 0.38 22.99; C160 2.10 0.32 21.80; H161 2.03 -0.23 22.75; H162 1.59 1.28 21.93; H163 1.56 -0.27 21.06"}, "notes_on_the_results": {"doubts": ["The highest saddle lies 0.7 eV above the top of the potential's best path. Either the potential is that far off here, or DFT has lost a lower route.", "This path leaves the surface 1.75 eV above its lowest form, so its reaction energy, and any rise to its products, overstate what the exchange has to cost."]}, "run_times": ["search for a molecule's low forms with the learned potential OrbMol-v2, 2 runs (7 atoms): 12 to 16 s each on 8 vCPUs (AMD EPYC).", "search for the step's paths with the learned potential PET-MAD and D3(BJ) (163 atoms): 9,686 s on 16 vCPUs (AMD EPYC).", "r²SCAN+rVV10 relaxation, with the learned potential PET-MAD choosing the steps, 12 runs (156 to 163 atoms): 72 to 369 s each on 16 vCPUs (AMD EPYC, Intel Xeon, Intel Xeon 6975P-C, Intel Xeon Platinum 8259CL).", "r²SCAN+rVV10 single point, with a search for lower electronic states, 15 runs (156 to 163 atoms): 88 to 464 s each on 16 vCPUs (AMD EPYC, AMD EPYC 9755, Intel Xeon, Intel Xeon 6975P-C, Intel Xeon Platinum 8259CL, Intel Xeon Platinum 8488C).", "r²SCAN+rVV10 relaxation of a molecule in the DFT code, with the learned potential PET-MAD choosing the steps, 3 runs (7 atoms): 19 to 35 s each on 8 vCPUs (AMD EPYC).", "r²SCAN+rVV10 single point of a molecule in the DFT code, with a search for lower electronic states, 5 runs (7 atoms): 25 to 82 s each on 8 vCPUs (AMD EPYC, Intel Xeon).", "r²SCAN+rVV10 search for saddles and their ends in the DFT code, with the learned potential PET-MAD choosing the steps (163 atoms): 4,318 s on 16 vCPUs (Intel Xeon).", "rev-vdW-DF2 single point of a molecule in the DFT code, with a search for lower electronic states, 4 runs (7 atoms): 22 to 67 s each on 8 vCPUs (AMD EPYC).", "RPBE single point of a molecule in the DFT code, with a search for lower electronic states, 4 runs (7 atoms): 15 to 33 s each on 8 vCPUs (AMD EPYC).", "HSE06-D3(BJ) single point of a molecule in the DFT code, with a search for lower electronic states, 4 runs (7 atoms): 30 to 79 s each on 8 vCPUs (AMD EPYC).", "rev-vdW-DF2 single point, with a search for lower electronic states, 3 runs (156 atoms): 50 to 110 s each on 16 vCPUs (AMD EPYC, Intel Xeon).", "RPBE single point, with a search for lower electronic states, 3 runs (156 atoms): 62 to 140 s each on 16 vCPUs (AMD EPYC, Intel Xeon).", "HSE06-D3(BJ) single point, with a search for lower electronic states (156 atoms): 17 s on one H100.", "rev-vdW-DF2 single points on 4 structures in the DFT code, with a search for lower electronic states (163 atoms): 730 s on 16 vCPUs (Intel Xeon 6975P-C).", "RPBE single points on 4 structures in the DFT code, with a search for lower electronic states (163 atoms): 451 s on 16 vCPUs (Intel Xeon).", "HSE06-D3(BJ) single points on 4 structures in the DFT code, with a search for lower electronic states (163 atoms): 99 s on one H100.", "r²SCAN+rVV10 force constants by finite differences in the DFT code, 5 runs (156 to 163 atoms): 940 to 2,902 s each on 16 vCPUs (AMD EPYC, Intel Xeon, Intel Xeon Platinum 8259CL).", "r²SCAN+rVV10 force constants by finite differences in the DFT code, 2 runs (7 atoms): 154 to 228 s each on 8 vCPUs (AMD EPYC).", "search for bound states with the learned potential PET-MAD and D3(BJ) (163 atoms): 353 s on 16 vCPUs (Intel Xeon).", "HSE06-D3(BJ) single point, with a search for lower electronic states, 2 runs (156 atoms): 15 to 19 s each on one H200.", "ωB97M-V single point, with a search for lower electronic states, 2 runs (156 atoms): 35 to 38 s each on one H200.", "search for low forms with the learned potential PET-MAD and D3(BJ) (156 atoms): 1,111 s on 16 vCPUs (AMD EPYC).", "r²SCAN+rVV10 relaxation of a molecule in the DFT code, with the learned potential OrbMol-v2 choosing the steps, 2 runs (7 atoms): 20 to 31 s each on 16 vCPUs (AMD EPYC).", "a run of the DFT code that needed more memory, 2 runs (7 atoms): 47 to 75 s each on 8 vCPUs (AMD EPYC).", "ωB97M-V single point of a molecule in the DFT code, with a search for lower electronic states, 2 runs (7 atoms): 16 to 18 s each on one H200."]}